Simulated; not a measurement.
{"formula": "Ce2Fe17C3", "space_group": "R-3m", "property": "relaxed structure and formation energy", "method": {"name": "r²SCAN", "program": "dft", "known_error": "On magnetic metals in our tests, it missed measured formation enthalpies by 0.08 eV per atom and volumes by 2% on average. Its competing phases and elements may have used any of our builds. Put on one zero, their energies agreed within 0.13 meV per atom in nine of ten, but about one magnetic run in fifty ended in another state."}, "notes": ["A learned potential took the relaxation's first steps, and DFT finished it. No distortion of lower symmetry was looked for, except any that an order of spins or orbitals brings, so the crystal may be unstable against one.", "The hull is built from a list of measured and predicted phases of these elements, in the same method. Most of those were relaxed by a learned potential and then loosely by DFT, which in a few left the potential's cell as it was.", "In our tests the cohesive energies of 22 transition metals missed by 0.4 eV per atom on average, and a compound carries its elements' errors in proportion.", "The states at the Fermi level are averaged over about 0.1 eV.", "A label such as Fe1 counts that element's sites, in the structure's order.", "Our list of phases has no other structure of this formula, so none was compared.", "r²SCAN leaves the 4f electron of trivalent Ce at the Fermi level, which can make an insulator a metal. A partly filled 4f shell has several states in r²SCAN, and a calculation can end in one that is up to 0.1 eV per atom above the lowest. r²SCAN puts the magnetic metals Cr, Fe and Co too low in energy beside many of their compounds, so one that has been made can seem unstable, most of all where that element is among its competing phases. In our tests, the formation energies of CoSb, Co₂P, Zr₂Co, HfCo₂, FeGe, FeSi and Cr₃Si lay about 0.1 to 0.2 eV per atom above measured ones, but those of Pt's alloys with Cr or Fe (CrPt₃, FePt, FePt₃ and Fe₃Pt) lay about as far below.", "r²SCAN can give a metal moments that are too large, or that the real one lacks, and can choose the wrong order.", "The moment on Ce is the spin alone, without the orbital moment, which opposes the spin and is usually larger."], "values": {"formation_energy_eV_per_atom": -0.024, "energy_above_hull_meV_per_atom": 60, "cohesive_energy_eV_per_atom": 5.03, "band_gap_eV": 0.0, "states_at_fermi_level_per_eV_per_atom": 0.63, "unenhanced_sommerfeld_coefficient_mJ_per_K2_per_mol_of_atoms": 1.48, "density_g_per_cm3": 7.52, "volume_Å3_per_atom": 12.71, "magnetic_order": "ferrimagnetic", "kind_of_order_is_decided_in_this_method": true, "net_moment_μB_per_formula_unit": 41.35, "dimensions_of_bonding": 3, "is_polar": false, "nearest_neighbours_Å": {"Fe–C": 1.91, "Fe–Fe": 2.41, "Ce–C": 2.54}, "neighbours": {"Ce": "3 C at 2.54 Å, 19 Fe at 3.12 to 3.37 Å and 1 Ce at 3.93 Å", "Fe1": "13 Fe at 2.41 to 2.75 Å and 1 Ce at 3.12 Å", "Fe2": "10 Fe (4 at 2.47, 4 at 2.50 and 2 at 2.69 Å) and 2 Ce at 3.37 Å", "Fe3": "1 C at 1.91 Å, 10 Fe at 2.47 to 2.75 Å and 2 Ce at 3.17 Å", "Fe4": "1 C at 1.94 Å, 9 Fe at 2.50 to 2.72 Å and 3 Ce (1 at 3.17, 1 at 3.22 and 1 at 3.36 Å)", "C": "4 Fe (2 at 1.91 and 2 at 1.94 Å) and 2 Ce at 2.54 Å [CFe₄Ce₂ octahedron]"}, "lowest_mixture_of_other_formulas": [{"formula": "Fe", "share_of_atoms": 0.773}, {"formula": "Ce2C3", "space_group": "I-43d", "share_of_atoms": 0.227, "formation_energy_eV_per_atom": -0.37, "structure_is_from": "the Materials Project"}], "energy_above_that_mixture_meV_per_atom": 60}, "structure": {"cell": {"a": 8.771, "c": 12.588}, "sites": [["Ce", "6c", 0, 0, 0.3438], ["Fe", "6c", 0, 0, 0.0957], ["Fe", "9d", 0.5, 0, 0.5], ["Fe", "18f", 0.2823, 0, 0], ["Fe", "18h", 0.162, 0.838, 0.1793], ["C", "9e", 0.5, 0, 0]], "relaxed_in": "r²SCAN", "before_relaxation": {"source": "a calculated one from the Materials Project", "space_group": "R-3m", "cell": {"a": 8.722, "c": 12.501}, "sites": [["Ce", "6c", 0, 0, 0.342], ["Fe", "6c", 0, 0, 0.0952], ["Fe", "9d", 0.5, 0, 0.5], ["Fe", "18f", 0.2839, 0, 0], ["Fe", "18h", 0.1633, 0.8367, 0.1795], ["C", "9e", 0.5, 0, 0]]}}, "notes_on_the_results": {"notes": ["Through its 3 C, Ce shares corners with 3 Ce (Ce–C–Ce 180°). That count leaves out Fe.", "The formation energy is relative to fcc Ce, ferromagnetic bcc Fe and graphite.", "The relaxed crystal is itself among the listed phases, one from the Materials Project, and the Materials Project or the COD lists a sample in its space group."]}, "run_times": {"relaxation_and_ground_state": ["The learned potential PET-OMat, first guess at the structure, which DFT may not use (22 atoms): 10 s on 4 vCPUs (AMD EPYC).", "r²SCAN single point (22 atoms, 50 k-points, spin-polarised): 49 s on 4 vCPUs (AMD EPYC).", "r²SCAN single point, 2 runs (22 atoms, 175 k-points, spin-polarised, light settings): 87 s to 1.8 min each on 16 vCPUs (AMD EPYC).", "r²SCAN relaxation, 2 runs (22 atoms, 175 k-points, spin-polarised): 33 s (6 steps) and 1.8 min (8 steps) on 16 vCPUs (AMD EPYC).", "r²SCAN single point (22 atoms, 175 k-points, light settings): 22 s on 4 vCPUs (AMD EPYC).", "r²SCAN single point, 85 runs (spin-polarised): from 12 s to 3.0 min (both of those: 22 atoms, 175 k-points, light settings) on 16 vCPUs (AMD EPYC), summing to 62 min.", "r²SCAN single point with band energies (22 atoms, 400 k-points, bands at 98 k-points, spin-polarised): 61 s on 16 vCPUs (AMD EPYC).", "Together these used 18 vCPU-hours."]}}